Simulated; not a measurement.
{"formula": "Pt2Ge", "space_group": "P-62m", "property": "surface energy and work function", "of": {"face": "(1 1 -2 1)", "terminations": ["half a plane of Ge, with 2 Ge at 1.22 Å beneath it as cut", "half a plane of Ge, with Pt at 0.16 Å beneath it as cut"]}, "method": {"name": "r²SCAN on a slab", "program": "dft"}, "notes": ["The cut leaves half of one plane on each side, and a face that ends in a whole plane can have very different values.", "The cut breaks 23.7 Pt–Ge (2.43 to 2.76 Å) and 15.8 Pt–Pt (2.89 to 2.90 Å) bonds per nm², for the two new faces together.", "The slab's two sides differ, so its energy and stress are their means, and any pair of numbers is in the order of the terminations.", "The slab is bare and stoichiometric. A learned potential (PET-OMat) chose its cut and starting positions, from which r²SCAN relaxed it, with its middle held.", "The values leave out spin–orbit coupling.", "The remaining notes are on the crystal's structure and ground state.", "A real form can lie above another if it is made at high pressure or temperature. DFT can also misrank two forms, as r²SCAN puts rutile above anatase, and hcp Co above bcc."], "caution": "Some of these results are doubtful; see the notes after them.", "values": {"mean_surface_energy_J_per_m2": null, "work_function_eV": null}, "structure": {"cell": {"a": 6.724, "c": 3.558}, "sites": [["Pt", "3f", 0.3782, 0, 0], ["Pt", "3g", 0.7171, 0, 0.5], ["Ge", "1a", 0, 0, 0], ["Ge", "2d", "1/3", "2/3", 0.5]], "relaxed_in": "r²SCAN", "starting_structure": "a calculated one from the Materials Project", "slab": {"atoms": 90, "thickness_A": 12.2, "surface_cell": {"a": 7.61, "b": 15.21, "gamma": 80.1}}}, "ground_state": {"method": "r²SCAN", "program": "dft", "energy_above_hull_meV_per_atom": 69, "magnetic_order": "none"}, "notes_on_the_results": {"notes": ["More than 3.5 Å below the face, neighbouring atoms move 0.9 Å against each other as the slab relaxes, so it may no longer be a piece of this crystal. So its figures are unreliable, and none is given as a value.", "The remaining notes are on the crystal's structure and ground state.", "The crystal lies 69 meV per atom above another structure of this formula, one built by analogy with a form of Pt₂Si, in space group I4/mmm."], "on_the_method": {"known_error": "None applies, since it gives no value."}}, "run_times": {"this_property": ["The learned potential PET-OMat, first guess at the structure, which DFT may not use (9 atoms): 8 s on 4 vCPUs (Intel Xeon).", "The learned potential PET-OMat, screening and relaxations of candidate slabs, 3 runs (at most 112 atoms): from 67 s (1 face) to 11 min (12 faces) on 16 vCPUs, summing to 14 min.", "r²SCAN relaxation in a fixed cell, 4 runs (cell with vacuum): from 72 s (27 atoms, 66 k-points, 5 steps) to 5.3 min (90 atoms, 15 k-points, 6 steps) on 16 vCPUs (AMD EPYC), summing to 11 min.", "r²SCAN single point, 6 runs: from 59 s (18 atoms, 855 k-points) to 4.7 min (90 atoms, 32 k-points, cell with vacuum) on 16 vCPUs (AMD EPYC), summing to 13 min.", "r²SCAN single point, 2 runs (9 atoms, 1,728 k-points): 2.3 min each on 4 vCPUs (AMD EPYC).", "Together these used 11 vCPU-hours.", "These runs were for 4 cuts of its faces together."]}}